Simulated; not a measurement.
{"material": "amorphous Nb₂Si₂O₉ on Ge", "family": "amorphous insulators on silicon, germanium and other cubic channels", "design": {"channel": "Ge", "host": "Nb", "guest": "Si", "share": 0.5, "nitrogen": 0}, "what": "one periodic stack of amorphous Nb₂Si₂O₉ and Ge(001), with two interfaces", "formula": "Nb20Ge88O106Si20", "method": "A stack is periodic, with two abrupt interfaces on Ge(001), and has no native oxide, interlayer, hydrogen or fixed charge. The insulator has just enough extra anions to take the electrons of the faces' cut bonds. The insulator was melted and quenched between the faces by the learned potential PET-MAD, with every mass set to 25 u, under restraints that keep the channel whole, its back bonds free of anions, the anions apart and the film unpolarised. Then r²SCAN relaxed it for up to about eight steps at one k-point, with the channel's inner planes held, and lined up the two sides by the potentials at their atoms. The insulator's edges are medians over 6 cells of the glass alone, which PET-MAD quenched and r²SCAN relaxed. They are from PBE0 with 1/ε∞ of exact exchange, in one snapshot of PET-MAD's zero-point and 300 K vibrations. The channel's edges are HSE06's at r²SCAN's lattice, with the valence edge raised as spin–orbit coupling raises r²SCAN's. The code is our DFT code, but for the channel's lattice and spin–orbit shift and the glass's ε∞, which are VASP's.", "check_against_measurements": {"summary": "This method failed its check, against internal photoemission from one group on 12 channels and photoemission from seven groups on silicon. Between channels, a change in the insulator's conduction edge over the channel's valence edge was 0.68 eV off (root mean square), where 0.5 was allowed and predicting no change gives 0.70. A change of insulator was 0.69 eV off for electrons, against 0.64, and 0.87 for holes, against 0.92. Without silica, both were about twice as far off as predicting no change. Against internal photoemission, the conduction edges of insulators other than silica lay 0.5 eV too low on silicon, on average, and 0.5 eV too high on germanium. Barriers for holes were 0.7 eV too high on average, and Al₂O₃'s and HfO₂'s on silicon 0.9 to 2.3 eV too high. Nine of the alloy channels weren't compared, SiGe among them. The channel's gap, which the barrier for electrons subtracts, is unchecked, as are the density, the permittivity and the bonds.", "properties": {}}, "caveats": ["The potential feels no long-range field, and it sets where the ions near the interface end up, and so the interface's dipole. Melting eight pairs again in r²SCAN moved their mean barriers by up to 0.7 eV, and the standard errors leave that out.", "A stack has a gap if r²SCAN gives it over 0.3 eV at its one k-point. The others are averaged in, and the mean is unsound if they are the majority.", "By our own rule, a cell is partly crystallised if its cations' strongest Bragg peak is over half a perfect crystal's. Glassy ones have 0.15 to 0.4 of it, and some lie between.", "The hybrid's gaps of these glasses can miss those of real films by about 2 eV either way. Silica's is 9.9 eV against a measured 8.9 (Afanas'ev and Stesmans, 2000)."], "this_stack": {"electron_barrier_ev": 1.541, "hole_barrier_ev": 4.528, "r2scan_gap_at_one_k_point_ev": 0.886}, "mean_of_all_stacks": {"electron_barrier_ev": 1.44, "hole_barrier_ev": 4.638, "percent_with_a_gap": 80.0}, "partly_crystallised": false, "strongest_bragg_peak_of_the_cations": 0.192, "mean_atom_of_the_channel_faces": {"bonds_to_insulator_anions": 2.188, "bonds_to_insulator_cations": 0.0, "bonds_along_the_face": 0.0, "share_with_under_four_bonds": 0.0}, "largest_force_left_ev_angstrom": 0.323, "quench_ps": 13.8, "structure_from_learned_potential": {"lattice_angstrom": [[11.361, 0.0, 0.0], [0.0, 11.361, 0.0], [0.0, 0.0, 34.426]], "sites_fractional": [["Ge", 0.0073, 0.0161, 0.4019], ["Ge", 0.2395, 0.2092, 0.404], ["Ge", 0.0194, 0.5173, 0.4155], ["Ge", 0.2141, 0.7417, 0.4149], ["Ge", 0.5338, 0.0033, 0.4254], ["Ge", 0.715, 0.2277, 0.4083], ["Ge", 0.4986, 0.5147, 0.4181], ["Ge", 0.7184, 0.7133, 0.4139], ["Ge", 0.1284, 0.3731, 0.3734], ["Ge", 0.3944, 0.1042, 0.3687], ["Ge", 0.1196, 0.8698, 0.3672], ["Ge", 0.3645, 0.6298, 0.376], ["Ge", 0.607, 0.3768, 0.3723], ["Ge", 0.8593, 0.1257, 0.3672], ["Ge", 0.62, 0.8705, 0.3748], ["Ge", 0.8692, 0.6144, 0.3734], ["Ge", 0.9971, 0.2534, 0.3308], ["Ge", 0.251, 0.9972, 0.3291], ["Ge", 0.9911, 0.7422, 0.3303], ["Ge", 0.2494, 0.5005, 0.3319], ["Ge", 0.4941, 0.249, 0.329], ["Ge", 0.7421, 0.9913, 0.3298], ["Ge", 0.4933, 0.749, 0.3327], ["Ge", 0.7447, 0.4937, 0.3315], ["Ge", 0.125, 0.125, 0.2888], ["Ge", 0.375, 0.375, 0.2888], ["Ge", 0.125, 0.625, 0.2888], ["Ge", 0.375, 0.875, 0.2888], ["Ge", 0.625, 0.125, 0.2888], ["Ge", 0.875, 0.375, 0.2888], ["Ge", 0.625, 0.625, 0.2888], ["Ge", 0.875, 0.875, 0.2888], ["Ge", 0.0, 0.0, 0.2475], ["Ge", 0.25, 0.25, 0.2475], ["Ge", 0.0, 0.5, 0.2475], ["Ge", 0.25, 0.75, 0.2475], ["Ge", 0.5, 0.0, 0.2475], ["Ge", 0.75, 0.25, 0.2475], ["Ge", 0.5, 0.5, 0.2475], ["Ge", 0.75, 0.75, 0.2475], ["Ge", 0.125, 0.375, 0.2063], ["Ge", 0.375, 0.125, 0.2063], ["Ge", 0.125, 0.875, 0.2063], ["Ge", 0.375, 0.625, 0.2063], ["Ge", 0.625, 0.375, 0.2063], ["Ge", 0.875, 0.125, 0.2063], ["Ge", 0.625, 0.875, 0.2063], ["Ge", 0.875, 0.625, 0.2063], ["Ge", 0.0, 0.25, 0.165], ["Ge", 0.25, 0.0, 0.165], ["Ge", 0.0, 0.75, 0.165], ["Ge", 0.25, 0.5, 0.165], ["Ge", 0.5, 0.25, 0.165], ["Ge", 0.75, 0.0, 0.165], ["Ge", 0.5, 0.75, 0.165], ["Ge", 0.75, 0.5, 0.165], ["Ge", 0.125, 0.125, 0.1238], ["Ge", 0.375, 0.375, 0.1238], ["Ge", 0.125, 0.625, 0.1238], ["Ge", 0.375, 0.875, 0.1238], ["Ge", 0.625, 0.125, 0.1238], ["Ge", 0.875, 0.375, 0.1238], ["Ge", 0.625, 0.625, 0.1238], ["Ge", 0.875, 0.875, 0.1238], ["Ge", 0.9983, 0.0031, 0.0824], ["Ge", 0.2542, 0.25, 0.0829], ["Ge", 0.001, 0.5023, 0.0815], ["Ge", 0.2463, 0.7532, 0.0814], ["Ge", 0.4965, 0.0044, 0.0802], ["Ge", 0.7379, 0.2624, 0.083], ["Ge", 0.4948, 0.5071, 0.0813], ["Ge", 0.7443, 0.7521, 0.0819], ["Ge", 0.1452, 0.3872, 0.0422], ["Ge", 0.3688, 0.1285, 0.0379], ["Ge", 0.1277, 0.883, 0.0403], ["Ge", 0.3718, 0.6366, 0.0385], ["Ge", 0.5984, 0.3674, 0.0401], ["Ge", 0.8654, 0.1348, 0.0459], ["Ge", 0.6157, 0.8744, 0.0388], ["Ge", 0.8612, 0.6183, 0.0416], ["Ge", 0.023, 0.2377, 0.012], ["Ge", 0.246, 0.0016, 0.9929], ["Ge", 0.9759, 0.7692, 0.0067], ["Ge", 0.2828, 0.4935, 0.9938], ["Ge", 0.4609, 0.2634, 0.9875], ["Ge", 0.7616, 0.9945, 0.0039], ["Ge", 0.4608, 0.7872, 0.9947], ["Ge", 0.7216, 0.4974, 0.0009], ["O", 0.166, 0.8411, 0.845], ["Nb", 0.3152, 0.5998, 0.5957], ["Si", 0.3331, 0.4659, 0.7363], ["Si", 0.5726, 0.7607, 0.5779], ["O", 0.0692, 0.205, 0.7021], ["O", 0.467, 0.9972, 0.7418], ["O", 0.6435, 0.542, 0.8962], ["Si", 0.3384, 0.0418, 0.7555], ["Nb", 0.9067, 0.3274, 0.4863], ["O", 0.0903, 0.1114, 0.9877], ["O", 0.3336, 0.5044, 0.5509], ["O", 0.0414, 0.6514, 0.6835], ["O", 0.9078, 0.3825, 0.5412], ["O", 0.209, 0.0313, 0.4905], ["Nb", 0.6267, 0.6939, 0.9216], ["Si", 0.8034, 0.7016, 0.6143], ["Nb", 0.629, 0.2197, 0.5372], ["O", 0.2946, 0.0176, 0.865], ["O", 0.8649, 0.1904, 0.8349], ["Nb", 0.8639, 0.2888, 0.5838], ["O", 0.9774, 0.4142, 0.6978], ["O", 0.7719, 0.226, 0.5137], ["Si", 0.8231, 0.2368, 0.8773], ["O", 0.3857, 0.5046, 0.6305], ["O", 0.2055, 0.3829, 0.5002], ["O", 0.1677, 0.6393, 0.88], ["O", 0.1307, 0.5185, 0.6234], ["O", 0.078, 0.0442, 0.8304], ["Si", 0.6174, 0.8018, 0.6546], ["Si", 0.276, 0.3046, 0.8703], ["O", 0.8117, 0.5914, 0.8449], ["Si", 0.8408, 0.0742, 0.7205], ["O", 0.5901, 0.9319, 0.4685], ["Nb", 0.1849, 0.7338, 0.6908], ["O", 0.9383, 0.2122, 0.9035], ["O", 0.8618, 0.583, 0.6306], ["Nb", 0.0692, 0.1444, 0.9306], ["O", 0.8798, 0.8955, 0.9895], ["O", 0.3617, 0.1742, 0.7719], ["O", 0.0091, 0.7533, 0.955], ["O", 0.3894, 0.5301, 0.7743], ["O", 0.2601, 0.5619, 0.7098], ["O", 0.9852, 0.9992, 0.9216], ["O", 0.0831, 0.9597, 0.5744], ["Nb", 0.3638, 0.0989, 0.9089], ["O", 0.6932, 0.6817, 0.5842], ["O", 0.4553, 0.7689, 0.8055], ["Si", 0.1393, 0.7039, 0.8391], ["O", 0.2454, 0.8156, 0.4595], ["O", 0.1106, 0.6353, 0.4317], ["O", 0.3064, 0.7017, 0.6518], ["O", 0.1457, 0.1735, 0.556], ["O", 0.4458, 0.4503, 0.7064], ["O", 0.5658, 0.8529, 0.6137], ["Nb", 0.0011, 0.5138, 0.6533], ["O", 0.3585, 0.1975, 0.9533], ["Nb", 0.202, 0.1969, 0.5021], ["O", 0.1287, 0.0974, 0.6324], ["O", 0.7082, 0.1717, 0.8942], ["O", 0.7976, 0.3757, 0.8739], ["O", 0.2871, 0.4363, 0.8862], ["O", 0.2508, 0.3592, 0.7485], ["Nb", 0.8913, 0.8622, 0.4847], ["O", 0.9545, 0.2925, 0.7662], ["O", 0.589, 0.8298, 0.5376], ["O", 0.8993, 0.057, 0.7643], ["Nb", 0.3541, 0.6945, 0.7739], ["O", 0.9189, 0.786, 0.8794], ["O", 0.9637, 0.4636, 0.4612], ["O", 0.4095, 0.4105, 0.9802], ["O", 0.2468, 0.0428, 0.7175], ["O", 0.6138, 0.6117, 0.4334], ["O", 0.6966, 0.2625, 0.5867], ["Si", 0.1929, 0.5247, 0.9065], ["O", 0.2402, 0.5605, 0.9494], ["O", 0.7473, 0.8077, 0.932], ["O", 0.0177, 0.7836, 0.5141], ["O", 0.9446, 0.009, 0.6944], ["O", 0.3804, 0.9943, 0.4388], ["O", 0.5687, 0.6658, 0.658], ["Nb", 0.3624, 0.3998, 0.5087], ["O", 0.6025, 0.7602, 0.8718], ["O", 0.1349, 0.8797, 0.6723], ["O", 0.5748, 0.8854, 0.6881], ["O", 0.7291, 0.0439, 0.956], ["Nb", 0.6216, 0.837, 0.8197], ["O", 0.1144, 0.1196, 0.4143], ["O", 0.4478, 0.6883, 0.5791], ["O", 0.2336, 0.7799, 0.7393], ["O", 0.7914, 0.7595, 0.4572], ["O", 0.8172, 0.9462, 0.5181], ["O", 0.2799, 0.2328, 0.4524], ["O", 0.0078, 0.6858, 0.8214], ["O", 0.6629, 0.6093, 0.9717], ["Nb", 0.9078, 0.8525, 0.9281], ["O", 0.0224, 0.2927, 0.9624], ["Si", 0.25, 0.2575, 0.7815], ["Si", 0.9622, 0.2885, 0.7192], ["Nb", 0.053, 0.802, 0.5662], ["Nb", 0.9829, 0.1506, 0.7985], ["O", 0.0718, 0.4505, 0.9084], ["Nb", 0.1091, 0.0509, 0.6854], ["Si", 0.537, 0.9367, 0.5121], ["O", 0.9248, 0.3658, 0.6237], ["O", 0.5915, 0.2337, 0.9596], ["Si", 0.079, 0.0979, 0.5882], ["O", 0.9137, 0.7643, 0.5911], ["O", 0.3952, 0.9141, 0.5107], ["O", 0.0282, 0.226, 0.4858], ["O", 0.2435, 0.3111, 0.8249], ["O", 0.2752, 0.9674, 0.7905], ["O", 0.2254, 0.6542, 0.8061], ["O", 0.8614, 0.5605, 0.917], ["Si", 0.5953, 0.9423, 0.7307], ["O", 0.6023, 0.9815, 0.8311], ["O", 0.1837, 0.2181, 0.8957], ["Si", 0.8799, 0.7157, 0.8393], ["O", 0.018, 0.5382, 0.9874], ["O", 0.397, 0.2309, 0.8764], ["O", 0.7596, 0.7882, 0.6488], ["O", 0.5428, 0.344, 0.5209], ["O", 0.1368, 0.176, 0.7762], ["O", 0.808, 0.2944, 0.4434], ["O", 0.3681, 0.9044, 0.9813], ["O", 0.4434, 0.6975, 0.723], ["Si", 0.3061, 0.9372, 0.4747], ["Si", 0.6369, 0.127, 0.9322], ["O", 0.5209, 0.0514, 0.9173], ["O", 0.6336, 0.8485, 0.7624], ["O", 0.6073, 0.1416, 0.4333], ["O", 0.2201, 0.0289, 0.9399], ["O", 0.8443, 0.2122, 0.7071], ["O", 0.7061, 0.0325, 0.7217], ["O", 0.8116, 0.3988, 0.9731], ["O", 0.4872, 0.7424, 0.9455], ["Nb", 0.4318, 0.5984, 0.6803], ["Si", 0.2036, 0.9713, 0.8322], ["O", 0.1798, 0.7116, 0.5787], ["Si", 0.776, 0.5129, 0.8822], ["O", 0.5629, 0.0671, 0.5314], ["O", 0.9416, 0.1425, 0.5867], ["O", 0.9545, 0.9635, 0.4475], ["Nb", 0.9548, 0.4582, 0.9493], ["O", 0.4256, 0.4698, 0.4621], ["O", 0.3501, 0.2357, 0.5243], ["O", 0.7919, 0.8034, 0.8179]]}, "structure_after_r2scan": {"lattice_angstrom": [[11.361, 0.0, 0.0], [0.0, 11.361, 0.0], [0.0, 0.0, 34.426]], "sites_fractional": [["Ge", 0.0286, 0.0234, 0.4059], ["Ge", 0.2566, 0.2134, 0.4046], ["Ge", 0.0293, 0.51, 0.4153], ["Ge", 0.2207, 0.7358, 0.4131], ["Ge", 0.5366, 0.002, 0.4212], ["Ge", 0.7242, 0.2238, 0.4101], ["Ge", 0.5127, 0.5166, 0.4127], ["Ge", 0.7291, 0.7115, 0.4123], ["Ge", 0.1384, 0.3711, 0.3736], ["Ge", 0.4029, 0.1052, 0.368], ["Ge", 0.1269, 0.8731, 0.3681], ["Ge", 0.3724, 0.6295, 0.374], ["Ge", 0.619, 0.3721, 0.372], ["Ge", 0.8722, 0.1238, 0.3702], ["Ge", 0.6307, 0.8688, 0.3741], ["Ge", 0.8778, 0.6096, 0.3736], ["Ge", 0.0012, 0.2546, 0.3311], ["Ge", 0.2554, 0.0005, 0.3288], ["Ge", 0.9949, 0.7455, 0.3305], ["Ge", 0.2524, 0.5016, 0.3307], ["Ge", 0.4984, 0.2511, 0.3283], ["Ge", 0.7496, 0.9951, 0.3301], ["Ge", 0.4987, 0.7524, 0.3314], ["Ge", 0.749, 0.4948, 0.3305], ["Ge", 0.125, 0.125, 0.2888], ["Ge", 0.375, 0.375, 0.2888], ["Ge", 0.125, 0.625, 0.2888], ["Ge", 0.375, 0.875, 0.2888], ["Ge", 0.625, 0.125, 0.2888], ["Ge", 0.875, 0.375, 0.2888], ["Ge", 0.625, 0.625, 0.2888], ["Ge", 0.875, 0.875, 0.2888], ["Ge", 0.0, 0.0, 0.2475], ["Ge", 0.25, 0.25, 0.2475], ["Ge", 0.0, 0.5, 0.2475], ["Ge", 0.25, 0.75, 0.2475], ["Ge", 0.5, 0.0, 0.2475], ["Ge", 0.75, 0.25, 0.2475], ["Ge", 0.5, 0.5, 0.2475], ["Ge", 0.75, 0.75, 0.2475], ["Ge", 0.125, 0.375, 0.2063], ["Ge", 0.375, 0.125, 0.2063], ["Ge", 0.125, 0.875, 0.2063], ["Ge", 0.375, 0.625, 0.2063], ["Ge", 0.625, 0.375, 0.2063], ["Ge", 0.875, 0.125, 0.2063], ["Ge", 0.625, 0.875, 0.2063], ["Ge", 0.875, 0.625, 0.2063], ["Ge", 0.0, 0.25, 0.165], ["Ge", 0.25, 0.0, 0.165], ["Ge", 0.0, 0.75, 0.165], ["Ge", 0.25, 0.5, 0.165], ["Ge", 0.5, 0.25, 0.165], ["Ge", 0.75, 0.0, 0.165], ["Ge", 0.5, 0.75, 0.165], ["Ge", 0.75, 0.5, 0.165], ["Ge", 0.125, 0.125, 0.1238], ["Ge", 0.375, 0.375, 0.1238], ["Ge", 0.125, 0.625, 0.1238], ["Ge", 0.375, 0.875, 0.1238], ["Ge", 0.625, 0.125, 0.1238], ["Ge", 0.875, 0.375, 0.1238], ["Ge", 0.625, 0.625, 0.1238], ["Ge", 0.875, 0.875, 0.1238], ["Ge", 0.0016, 0.9983, 0.0826], ["Ge", 0.2538, 0.2485, 0.0828], ["Ge", 0.0027, 0.5002, 0.0819], ["Ge", 0.2488, 0.7507, 0.0816], ["Ge", 0.4982, 0.0003, 0.0812], ["Ge", 0.7419, 0.2577, 0.0833], ["Ge", 0.4982, 0.5026, 0.0819], ["Ge", 0.7468, 0.7493, 0.0824], ["Ge", 0.1412, 0.3826, 0.0408], ["Ge", 0.3709, 0.1226, 0.0395], ["Ge", 0.1309, 0.8788, 0.0393], ["Ge", 0.3738, 0.6291, 0.0391], ["Ge", 0.6029, 0.3627, 0.0409], ["Ge", 0.8677, 0.1276, 0.0457], ["Ge", 0.6161, 0.8682, 0.0393], ["Ge", 0.8639, 0.6152, 0.0423], ["Ge", 0.0233, 0.2283, 0.0122], ["Ge", 0.2539, 0.9981, 0.9941], ["Ge", 0.9795, 0.7616, 0.0082], ["Ge", 0.2879, 0.4825, 0.9951], ["Ge", 0.4714, 0.2503, 0.9915], ["Ge", 0.7636, 0.9849, 0.0057], ["Ge", 0.4638, 0.7778, 0.9954], ["Ge", 0.7278, 0.4918, 0.004], ["O", 0.1873, 0.8174, 0.8507], ["Nb", 0.3464, 0.5712, 0.5764], ["Si", 0.3291, 0.4317, 0.7315], ["Si", 0.5977, 0.7432, 0.5709], ["O", 0.0592, 0.1636, 0.7065], ["O", 0.4605, 0.9532, 0.7403], ["O", 0.6527, 0.5247, 0.8965], ["Si", 0.3356, 0.0047, 0.7555], ["Nb", 0.9214, 0.3149, 0.4875], ["O", 0.1113, 0.1144, 0.9888], ["O", 0.3629, 0.467, 0.537], ["O", 0.0322, 0.6086, 0.6827], ["O", 0.9104, 0.3619, 0.5426], ["O", 0.2184, 0.0163, 0.4926], ["Nb", 0.6274, 0.6764, 0.9227], ["Si", 0.8149, 0.6713, 0.6123], ["Nb", 0.6333, 0.1944, 0.5292], ["O", 0.3006, 0.0089, 0.8649], ["O", 0.857, 0.1624, 0.8346], ["Nb", 0.8536, 0.253, 0.5801], ["O", 0.9587, 0.3723, 0.7004], ["O", 0.7864, 0.1984, 0.5143], ["Si", 0.8371, 0.2237, 0.8767], ["O", 0.3809, 0.4965, 0.6206], ["O", 0.2112, 0.3395, 0.5036], ["O", 0.1582, 0.6161, 0.8825], ["O", 0.101, 0.4456, 0.6259], ["O", 0.0788, 0.0101, 0.8324], ["Si", 0.6209, 0.7723, 0.6504], ["Si", 0.2911, 0.2911, 0.8696], ["O", 0.822, 0.5829, 0.8462], ["Si", 0.8345, 0.0344, 0.7242], ["O", 0.5966, 0.9159, 0.4624], ["Nb", 0.1728, 0.6944, 0.6925], ["O", 0.9657, 0.2011, 0.8956], ["O", 0.8499, 0.5452, 0.6283], ["Nb", 0.0788, 0.1334, 0.9306], ["O", 0.8805, 0.8845, 0.9925], ["O", 0.3624, 0.1374, 0.7708], ["O", 0.0061, 0.7472, 0.9558], ["O", 0.3836, 0.4939, 0.7705], ["O", 0.2504, 0.5266, 0.7073], ["O", 0.9859, 0.9945, 0.9271], ["O", 0.0918, 0.9252, 0.5756], ["Nb", 0.3732, 0.0884, 0.9096], ["O", 0.7164, 0.6649, 0.5778], ["O", 0.4584, 0.7258, 0.8049], ["Si", 0.1458, 0.6855, 0.8418], ["O", 0.2524, 0.8077, 0.458], ["O", 0.1149, 0.6326, 0.4311], ["O", 0.2979, 0.6848, 0.6562], ["O", 0.1565, 0.1455, 0.5651], ["O", 0.4374, 0.4242, 0.6999], ["O", 0.5797, 0.827, 0.6086], ["Nb", 0.9799, 0.4687, 0.655], ["O", 0.3745, 0.1763, 0.9557], ["Nb", 0.2051, 0.1737, 0.5136], ["O", 0.1145, 0.0599, 0.6361], ["O", 0.7275, 0.1657, 0.8992], ["O", 0.8132, 0.3633, 0.873], ["O", 0.2935, 0.4248, 0.8845], ["O", 0.2553, 0.3205, 0.7456], ["Nb", 0.9095, 0.8497, 0.4837], ["O", 0.9507, 0.2561, 0.769], ["O", 0.6128, 0.8134, 0.5312], ["O", 0.8995, 0.02, 0.7672], ["Nb", 0.3522, 0.657, 0.7736], ["O", 0.9134, 0.7838, 0.881], ["O", 0.9886, 0.4454, 0.4618], ["O", 0.4084, 0.3927, 0.9817], ["O", 0.2384, 0.0042, 0.7196], ["O", 0.6222, 0.6128, 0.4321], ["O", 0.6836, 0.2339, 0.5805], ["Si", 0.1991, 0.5049, 0.9082], ["O", 0.2524, 0.5476, 0.9497], ["O", 0.7472, 0.7865, 0.9362], ["O", 0.0272, 0.7568, 0.5143], ["O", 0.9336, 0.9687, 0.6968], ["O", 0.3866, 0.993, 0.4398], ["O", 0.5622, 0.6409, 0.6533], ["Nb", 0.3801, 0.3518, 0.4914], ["O", 0.6097, 0.7421, 0.8722], ["O", 0.1186, 0.8418, 0.6757], ["O", 0.5787, 0.8535, 0.685], ["O", 0.7357, 0.0211, 0.9561], ["Nb", 0.6204, 0.8063, 0.8179], ["O", 0.1368, 0.1247, 0.4218], ["O", 0.4782, 0.6643, 0.5676], ["O", 0.2266, 0.7384, 0.7414], ["O", 0.8051, 0.7549, 0.4557], ["O", 0.8369, 0.9259, 0.5194], ["O", 0.3279, 0.2512, 0.4494], ["O", 0.0142, 0.6858, 0.8232], ["O", 0.6606, 0.591, 0.972], ["Nb", 0.9028, 0.8465, 0.9306], ["O", 0.9994, 0.2657, 0.9614], ["Si", 0.2568, 0.2277, 0.7815], ["Si", 0.9517, 0.2483, 0.7221], ["Nb", 0.0697, 0.7662, 0.5653], ["Nb", 0.9811, 0.1175, 0.8011], ["O", 0.0855, 0.4222, 0.9143], ["Nb", 0.0978, 0.0101, 0.6884], ["Si", 0.5489, 0.9143, 0.5061], ["O", 0.8893, 0.3216, 0.6242], ["O", 0.6043, 0.212, 0.9648], ["Si", 0.074, 0.0614, 0.5912], ["O", 0.9382, 0.7261, 0.5939], ["O", 0.4076, 0.8903, 0.5082], ["O", 0.0313, 0.2022, 0.4908], ["O", 0.2674, 0.2913, 0.8234], ["O", 0.2759, 0.9345, 0.792], ["O", 0.2301, 0.6262, 0.8098], ["O", 0.8702, 0.545, 0.9177], ["Si", 0.5902, 0.8999, 0.7295], ["O", 0.5901, 0.9511, 0.8252], ["O", 0.2025, 0.2062, 0.8969], ["Si", 0.8842, 0.7106, 0.8404], ["O", 0.0243, 0.5274, 0.9871], ["O", 0.4132, 0.2219, 0.8785], ["O", 0.7635, 0.7554, 0.6464], ["O", 0.55, 0.3155, 0.5064], ["O", 0.1384, 0.153, 0.7824], ["O", 0.8123, 0.2911, 0.4468], ["O", 0.3754, 0.8987, 0.9829], ["O", 0.4391, 0.6632, 0.7209], ["Si", 0.3151, 0.9265, 0.4739], ["Si", 0.6471, 0.1135, 0.934], ["O", 0.5331, 0.0424, 0.9162], ["O", 0.6272, 0.8018, 0.7601], ["O", 0.6186, 0.1344, 0.4353], ["O", 0.2253, 0.0186, 0.9404], ["O", 0.8336, 0.1721, 0.7113], ["O", 0.7004, 0.9926, 0.7257], ["O", 0.8177, 0.389, 0.9782], ["O", 0.488, 0.7288, 0.9464], ["Nb", 0.4223, 0.5775, 0.6758], ["Si", 0.2106, 0.9477, 0.8345], ["O", 0.2006, 0.67, 0.5726], ["Si", 0.7853, 0.4998, 0.8823], ["O", 0.5743, 0.0417, 0.5271], ["O", 0.9404, 0.1086, 0.5847], ["O", 0.9756, 0.9596, 0.4502], ["Nb", 0.9576, 0.4429, 0.9509], ["O", 0.4361, 0.4642, 0.455], ["O", 0.3646, 0.1947, 0.5219], ["O", 0.7941, 0.7909, 0.8168]]}, "definitions": "The barrier for holes is the channel's valence edge less the insulator's, and that for electrons is the insulator's conduction edge less the channel's. By our own rule, the glass's valence edge passes over one filled level for every 20 anions, which in oxides usually puts it 0.2 to 0.7 eV under the highest, and with nitrogen can put it further. Its conduction edge passes over up to as many empty levels that are spread over fewer than ten atoms.", "run_times": ["r²SCAN and HSE06 on the channel's crystal in our DFT code (8 atoms): 44 s on 16 vCPUs (Intel Xeon).", "melt, quench and vibrations of the glass with PET-MAD, 6 runs (104 atoms): 958 to 1,610 s each on 4 vCPUs (AMD EPYC, Intel Xeon).", "r²SCAN relaxation of the glass in our DFT code, 6 runs (104 atoms): 196 to 941 s each on 16 vCPUs (AMD EPYC, Intel Xeon).", "levels of the glass in our DFT code, once with HSE06 and twice with dielectric-dependent PBE0, 6 runs (104 atoms): 243 to 630 s each on 16 vCPUs (AMD EPYC, Intel Xeon).", "melt and quench of the insulator on the channel with PET-MAD, 10 runs (234 atoms): 510 to 1,268 s each on 16 vCPUs (AMD EPYC, Intel Xeon).", "r²SCAN relaxation of the stack in our DFT code, 10 runs (234 atoms): 346 to 1,072 s each on 16 vCPUs (AMD EPYC, Intel Xeon)."]}